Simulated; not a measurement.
{"material": "amorphous SiO₂/largely crystalline HfO₂ with an oxide layer of Bi, at 10.9×10¹⁴ cations/cm²", "family": "thinner and thicker dipole layers between amorphous silica and largely crystalline hafnia", "design": {"dopant": "Bi", "codopant": null, "share": 50, "cations": 12}, "added_cations_1e14_per_cm2": {"Bi": 10.88}, "method": "Learned potentials made this structure. NEP89 quenched the two films, and PET-MAD relaxed them, and then, with every mass set to 25 u, melted the middle of the stack at 5000 K, held it at 3200 K for 4.5 ps, cooled it to 1400 K in 9 ps and then to 100 K, and relaxed it. r²SCAN at 500 eV (PAW, Γ point, dipole correction) then relaxed it for up to 12 steps, towards 0.12 eV/Å. Atoms tagged 0 stayed where the potentials put them, and those tagged 2 moved as one body. The undoped stacks' and crystalline oxides' values were calculated beforehand in the DFT code, with the same PAW files. A threshold shift is the vacuum step of a blank, which is the same stack with a layer of HfO₂, less this stack's. The blank's layer has as many cations as this one. What HSE06 adds to the blank is taken from a blank with eight. No cell was tested for whether bonds still join the silica to the hafnia.", "check_against_measurements": "At this dose the method failed its check. With La, Al and Y, mean shifts from the blank were 0.37 V off, where predicting no shift gives 0.29, though the three came out in the measured order. From the stack with no layer, which wasn't the check's zero, they were 0.20 V off. The measured values were interpolated or scaled from other doses, and the other elements and quantities are unchecked at this one. No measured shift was compared for Bi.", "limits": "There is no silicon channel, gate metal or fixed charge, and the layer was put at the interface by hand. The potentials have no explicit long-range electrostatics. PET-MAD's energies favour large dipoles more than r²SCAN's do, so it probably exaggerates differences between layers. The slab's free faces can set its gap. The melt's height is fixed by an assumed volume for each oxide, which the added thickness mostly repeats.", "note": "This is one small glass. Its step scatters from glass to glass by 0.6 to 1.2 V, depending on the layer, so only the mean of many is a prediction. A state's shares are as the DFT code divides it among the atoms, and another division would give other shares.", "zero_of_the_shifts": "The blank only adds HfO₂ to HfO₂, which should shift nothing, yet its vacuum step lies 0.41 ± 0.05 V from that of the stack with no layer, for an unknown cause. So the zero of these shifts is unsure by about that much, and those from the blank were mostly more negative than the measured ones.", "threshold_shift_of_all_cells_V": {"mean": -0.987, "standard_error": 0.062, "cells": 127, "mean_from_the_stack_with_no_layer": -0.577}, "r2SCAN": {"vacuum_step_hafnia_less_silica_eV": -1.539, "slab_gap_eV": 3.323, "highest_filled_state_shares": {"Si": 0.0, "O": 0.75, "Hf": 0.03, "Bi": 0.22}, "lowest_empty_state_shares": {"Si": 0.01, "O": 0.44, "Hf": 0.02, "Bi": 0.52}, "threshold_shift_V": -0.223, "largest_force_left_eV_per_angstrom": 0.078, "dopants": {"Bi": {"effective_coordination_number": 3.85, "oxygen_bond_angstrom": 2.208, "share_of_its_oxygens_on_Si": 0.4, "share_of_its_oxygens_on_Hf": 0.4}}, "Si_O_Si_bridges": 41, "oxygens_on_one_Si": 14, "O_O_bonds": 0}, "structure_from_the_learned_potentials": {"cell_angstrom": [10.5, 10.5, 31.0], "elements": "Si O O Si O O O O O O O O O O Si O O O O Si O Si O Si O O O Si O O Si O Si Si O O O O O Si O O Si Si Si Si Si O O O O O O Si Si O O O Si Si Si Si O O O O O O Si Si O O O O Hf O O Hf Hf O O Hf O O O O O Hf Hf O O Hf Hf O O Hf O O O O O Hf O O O Hf Hf Hf O O Hf O O O Hf O O O O O O O O Hf O Hf Hf Hf Hf O O O O O O O O Hf Hf Hf Hf O O O Bi Bi Bi O O Bi Bi Bi O O Bi O Bi O O Bi O O O O O O O O O Bi Bi Bi O O", "tags": "100111110011010010000000101011011001100100010100000110010011110011111001221221222221111112221121211121212221121212221122112211212111221212221111111111111111111111111111111111", "positions_angstrom": [[5.549, 5.25, 9.875], [6.033, 1.217, 6.295], [3.886, 8.082, 8.611], [0.401, 5.386, 17.167], [0.681, 1.948, 11.75], [0.733, 7.958, 12.354], [10.394, 0.806, 9.378], [6.808, 4.303, 10.143], [4.447, 2.524, 8.022], [1.002, 2.716, 5.258], [1.037, 2.505, 14.302], [6.955, 1.692, 10.437], [8.086, 0.843, 7.981], [1.523, 7.828, 9.771], [3.244, 1.565, 8.552], [6.092, 9.52, 7.827], [8.829, 5.88, 12.192], [9.304, 9.105, 8.03], [6.905, 5.936, 6.024], [1.547, 9.244, 5.862], [5.449, 5.414, 8.274], [9.769, 4.477, 8.491], [0.288, 3.91, 7.391], [2.596, 6.413, 5.985], [6.888, 10.324, 12.415], [10.462, 9.365, 5.583], [5.535, 9.806, 10.248], [6.982, 0.121, 6.997], [0.43, 4.419, 12.537], [4.301, 4.479, 10.616], [2.14, 1.703, 5.873], [8.792, 3.341, 11.47], [4.005, 4.46, 12.224], [4.805, 9.402, 8.798], [7.857, 9.764, 5.929], [8.788, 3.196, 8.901], [8.575, 2.999, 18.307], [8.753, 5.523, 7.801], [1.642, 5.239, 5.387], [1.27, 3.054, 12.811], [5.622, 3.816, 6.123], [9.032, 7.354, 5.966], [8.516, 5.862, 6.237], [6.872, 0.104, 10.827], [4.952, 2.414, 6.471], [1.08, 1.037, 10.485], [9.152, 8.893, 6.395], [4.192, 6.049, 5.966], [2.104, 0.169, 5.321], [2.278, 7.878, 5.28], [9.487, 4.816, 5.376], [2.477, 1.7, 9.962], [1.286, 10.074, 11.109], [5.515, 5.344, 6.638], [2.284, 7.912, 8.362], [6.3, 6.304, 13.893], [2.138, 6.531, 7.54], [2.01, 1.713, 7.509], [9.083, 10.45, 8.92], [1.763, 8.513, 11.226], [9.696, 4.718, 11.505], [7.813, 3.071, 10.2], [3.814, 0.082, 8.389], [1.738, 9.137, 7.466], [10.268, 5.008, 9.965], [8.268, 9.974, 10.248], [8.805, 3.061, 21.187], [2.818, 3.406, 12.517], [5.855, 4.788, 14.368], [0.465, 4.179, 5.801], [3.65, 2.209, 5.524], [5.56, 9.588, 14.962], [7.414, 10.143, 25.675], [2.166, 3.132, 25.693], [4.874, 6.72, 20.402], [2.167, 10.136, 25.68], [4.61, 6.629, 25.742], [2.354, 8.257, 21.723], [6.039, 3.132, 24.201], [9.854, 3.136, 25.739], [7.414, 3.139, 25.669], [0.794, 10.137, 24.209], [9.856, 6.639, 25.732], [8.937, 10.319, 21.427], [9.201, 8.311, 19.98], [3.626, 1.893, 15.799], [1.0, 3.125, 22.133], [10.284, 6.614, 20.378], [7.633, 4.943, 21.497], [2.166, 6.639, 25.691], [4.61, 3.127, 25.736], [0.796, 3.138, 24.218], [2.38, 4.815, 21.634], [1.544, 10.055, 14.193], [10.179, 4.887, 23.923], [5.28, 10.1, 20.108], [2.203, 8.384, 23.729], [6.711, 1.226, 19.888], [6.35, 10.171, 21.988], [8.932, 5.159, 19.688], [7.451, 8.386, 23.724], [10.412, 10.004, 19.747], [10.177, 8.388, 23.917], [0.987, 6.644, 22.104], [2.206, 4.889, 23.736], [8.709, 8.387, 25.306], [3.458, 1.379, 25.314], [7.76, 1.392, 21.654], [3.506, 6.546, 21.908], [7.452, 4.894, 23.72], [2.12, 1.509, 21.573], [4.609, 10.129, 25.739], [2.796, 8.601, 16.287], [9.856, 10.137, 25.732], [8.706, 1.387, 25.303], [7.449, 1.388, 23.717], [3.745, 0.935, 20.406], [6.277, 6.621, 22.068], [10.178, 1.39, 23.919], [4.923, 1.38, 23.917], [3.74, 4.948, 20.048], [6.335, 5.155, 19.948], [4.928, 4.883, 23.926], [3.458, 8.379, 25.315], [6.36, 3.179, 22.035], [2.013, 7.824, 17.973], [8.706, 4.887, 25.306], [7.749, 8.409, 21.508], [6.04, 10.133, 24.206], [8.988, 0.115, 18.44], [1.657, 6.131, 16.378], [0.298, 6.618, 18.295], [2.202, 1.392, 23.729], [4.926, 8.381, 23.924], [5.738, 6.713, 10.51], [7.416, 6.638, 25.685], [4.052, 8.759, 20.918], [0.797, 6.638, 24.214], [6.045, 6.633, 24.211], [3.461, 4.88, 25.319], [10.221, 3.338, 19.616], [3.455, 3.085, 21.837], [7.416, 7.691, 16.642], [1.314, 10.115, 21.949], [7.592, 4.859, 17.812], [5.118, 7.621, 12.277], [8.471, 6.051, 14.321], [5.828, 3.209, 17.701], [8.796, 6.607, 21.816], [10.168, 9.626, 13.292], [4.952, 3.136, 20.286], [1.684, 1.078, 15.717], [3.799, 7.35, 18.704], [5.31, 3.916, 13.093], [9.153, 8.873, 16.746], [7.288, 4.26, 14.966], [3.889, 3.653, 16.926], [9.472, 5.343, 16.421], [0.663, 1.508, 19.993], [5.345, 8.408, 16.71], [4.724, 4.92, 15.524], [0.912, 4.849, 20.262], [3.746, 5.977, 12.737], [3.267, 8.515, 11.707], [0.942, 9.567, 18.051], [8.545, 10.278, 15.13], [5.54, 10.067, 18.085], [1.284, 8.166, 20.043], [6.402, 8.266, 20.041], [7.278, 1.315, 17.799], [6.706, 0.64, 14.35], [1.966, 7.626, 14.582], [0.682, 3.94, 17.835], [10.322, 8.085, 14.848]]}, "structure_after_r2SCAN": {"cell_angstrom": [10.5, 10.5, 31.0], "elements": "Si O O Si O O O O O O O O O O Si O O O O Si O Si O Si O O O Si O O Si O Si Si O O O O O Si O O Si Si Si Si Si O O O O O O Si Si O O O Si Si Si Si O O O O O O Si Si O O O O Hf O O Hf Hf O O Hf O O O O O Hf Hf O O Hf Hf O O Hf O O O O O Hf O O O Hf Hf Hf O O Hf O O O Hf O O O O O O O O Hf O Hf Hf Hf Hf O O O O O O O O Hf Hf Hf Hf O O O Bi Bi Bi O O Bi Bi Bi O O Bi O Bi O O Bi O O O O O O O O O Bi Bi Bi O O", "tags": "100111110011010010000000101011011001100100010100000110010011110011111001221221222221111112221121211121212221121212221122112211212111221212221111111111111111111111111111111111", "positions_angstrom": [[5.53, 5.265, 9.871], [6.033, 1.217, 6.295], [3.886, 8.082, 8.611], [0.361, 5.352, 17.048], [0.652, 1.973, 11.723], [0.697, 7.966, 12.305], [10.386, 0.834, 9.354], [6.749, 4.272, 10.155], [4.447, 2.524, 8.022], [1.002, 2.716, 5.258], [1.046, 2.483, 14.286], [6.945, 1.678, 10.409], [8.086, 0.843, 7.981], [1.494, 7.827, 9.749], [3.244, 1.565, 8.552], [6.092, 9.52, 7.827], [8.781, 5.898, 12.113], [9.304, 9.105, 8.03], [6.905, 5.936, 6.024], [1.547, 9.244, 5.862], [5.449, 5.414, 8.274], [9.769, 4.477, 8.491], [0.288, 3.91, 7.391], [2.596, 6.413, 5.985], [6.91, 10.315, 12.394], [10.462, 9.365, 5.583], [5.538, 9.794, 10.247], [6.982, 0.121, 6.997], [0.348, 4.42, 12.577], [4.231, 4.546, 10.569], [2.14, 1.703, 5.873], [8.76, 3.341, 11.455], [3.94, 4.517, 12.172], [4.805, 9.402, 8.798], [7.857, 9.764, 5.929], [8.761, 3.214, 8.89], [8.527, 2.977, 18.178], [8.753, 5.523, 7.801], [1.642, 5.239, 5.387], [1.226, 3.067, 12.8], [5.622, 3.816, 6.123], [9.032, 7.354, 5.966], [8.516, 5.862, 6.237], [6.881, 0.095, 10.808], [4.952, 2.414, 6.471], [1.065, 1.058, 10.465], [9.152, 8.893, 6.395], [4.192, 6.049, 5.966], [2.104, 0.169, 5.321], [2.278, 7.878, 5.28], [9.487, 4.816, 5.376], [2.476, 1.699, 9.96], [1.242, 10.088, 11.08], [5.515, 5.344, 6.638], [2.284, 7.912, 8.362], [6.25, 6.334, 13.847], [2.138, 6.531, 7.54], [2.01, 1.713, 7.509], [9.088, 10.454, 8.912], [1.728, 8.533, 11.186], [9.663, 4.718, 11.487], [7.784, 3.069, 10.184], [3.814, 0.082, 8.389], [1.738, 9.137, 7.466], [10.282, 4.981, 9.965], [8.283, 9.972, 10.243], [8.752, 3.028, 21.054], [2.755, 3.465, 12.474], [5.817, 4.807, 14.283], [0.465, 4.179, 5.801], [3.65, 2.209, 5.524], [5.496, 9.497, 14.842], [7.371, 10.12, 25.54], [2.123, 3.109, 25.558], [4.825, 6.699, 20.283], [2.123, 10.114, 25.546], [4.566, 6.606, 25.607], [2.307, 8.235, 21.587], [5.996, 3.11, 24.066], [9.81, 3.113, 25.604], [7.37, 3.117, 25.534], [0.75, 10.115, 24.074], [9.812, 6.616, 25.598], [8.895, 10.307, 21.32], [9.16, 8.302, 19.876], [3.666, 1.832, 15.668], [0.953, 3.098, 21.996], [10.231, 6.595, 20.248], [7.589, 4.916, 21.36], [2.123, 6.616, 25.556], [4.567, 3.104, 25.602], [0.752, 3.116, 24.083], [2.328, 4.793, 21.502], [1.529, 10.042, 14.1], [10.136, 4.864, 23.788], [5.219, 10.062, 19.97], [2.159, 8.362, 23.594], [6.656, 1.187, 19.758], [6.297, 10.147, 21.854], [8.878, 5.132, 19.558], [7.407, 8.364, 23.589], [10.378, 9.986, 19.635], [10.134, 8.366, 23.782], [0.943, 6.628, 21.97], [2.162, 4.867, 23.601], [8.665, 8.365, 25.171], [3.415, 1.357, 25.179], [7.706, 1.36, 21.524], [3.455, 6.524, 21.779], [7.409, 4.872, 23.585], [2.072, 1.481, 21.442], [4.566, 10.107, 25.604], [2.779, 8.58, 16.178], [9.812, 10.115, 25.597], [8.662, 1.364, 25.168], [7.406, 1.365, 23.582], [3.679, 0.879, 20.282], [6.232, 6.604, 21.934], [10.135, 1.368, 23.784], [4.879, 1.358, 23.783], [3.689, 4.924, 19.918], [6.283, 5.124, 19.824], [4.884, 4.861, 23.792], [3.415, 8.356, 25.18], [6.306, 3.159, 21.897], [1.959, 7.79, 17.839], [8.662, 4.864, 25.171], [7.7, 8.387, 21.379], [5.997, 10.11, 24.072], [8.948, 0.113, 18.36], [1.622, 6.098, 16.271], [0.236, 6.584, 18.17], [2.159, 1.369, 23.594], [4.883, 8.358, 23.789], [5.75, 6.718, 10.515], [7.372, 6.616, 25.55], [4.024, 8.72, 20.814], [0.753, 6.615, 24.08], [6.002, 6.611, 24.077], [3.418, 4.858, 25.184], [10.177, 3.309, 19.493], [3.412, 3.063, 21.7], [7.385, 7.619, 16.549], [1.263, 10.089, 21.815], [7.547, 4.839, 17.667], [5.087, 7.664, 12.244], [8.422, 6.067, 14.235], [5.798, 3.181, 17.542], [8.748, 6.578, 21.687], [10.132, 9.636, 13.237], [4.901, 3.118, 20.148], [1.72, 1.017, 15.648], [3.744, 7.337, 18.591], [5.254, 3.958, 13.008], [9.09, 8.852, 16.649], [7.256, 4.268, 14.847], [3.852, 3.6, 16.797], [9.435, 5.292, 16.297], [0.632, 1.49, 19.859], [5.293, 8.331, 16.607], [4.689, 4.915, 15.443], [0.854, 4.822, 20.142], [3.688, 6.03, 12.702], [3.237, 8.548, 11.642], [0.881, 9.529, 17.92], [8.451, 10.252, 15.065], [5.472, 10.015, 17.949], [1.241, 8.134, 19.907], [6.37, 8.243, 19.906], [7.248, 1.293, 17.683], [6.607, 0.602, 14.309], [1.93, 7.596, 14.473], [0.65, 3.909, 17.721], [10.289, 8.091, 14.785]]}, "run_times": ["melt and quench of 2 cells with the learned potential PET-MAD, 64 runs (174 atoms): 2,103 to 5,799 s each on 4 vCPUs (AMD EPYC, Intel Xeon).", "r²SCAN relaxation, 127 runs (174 atoms): 125 to 728 s each on 16 vCPUs (AMD EPYC, Intel Xeon).", "HSE06 single point, 4 runs (174 atoms): 515 to 901 s each on 16 vCPUs (AMD EPYC)."]}